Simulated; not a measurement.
{"formula": "In5Ga2Bi5", "space_group": "C2/m", "property": "relaxed structure and formation energy", "method": {"name": "r²SCAN+rVV10", "program": "dft"}, "notes": ["DFT took every step of the relaxation. No distortion of lower symmetry was looked for, except any that an order of spins or orbitals brings, so the crystal may be unstable against one.", "The values with spin–orbit coupling rest on a further run, with no atom moved. All the others leave it out.", "The hull is built from a list of measured and predicted phases of these elements, in the same method. Most of those were relaxed by a learned potential and then loosely by DFT, which in a few left the potential's cell as it was.", "Without spin–orbit coupling, which lowers free atoms of Tl, Pb, Bi and Po, the cohesive energy is too high.", "The states at the Fermi level are averaged over about 0.1 eV.", "A label such as In1 counts that element's sites, in the structure's order.", "The formation energy is relative to fcc In, α-Ga and rhombohedral Bi.", "Our list of phases has no other structure of this formula, so none was compared."], "caution": "Some of these results are doubtful; see the notes after them.", "values": {"formation_energy_eV_per_atom": 0.089, "energy_above_hull_meV_per_atom": 122, "cohesive_energy_eV_per_atom": 2.58, "band_gap_eV": 0.0, "states_at_fermi_level_per_eV_per_atom": 0.42, "unenhanced_sommerfeld_coefficient_mJ_per_K2_per_mol_of_atoms": 0.98, "density_g_per_cm3": 8.53, "volume_Å3_per_atom": 28.51, "magnetic_order": "none", "formation_energy_with_spin_orbit_eV_per_atom": 0.088, "band_gap_with_spin_orbit_eV": 0.0, "states_at_fermi_level_with_spin_orbit_per_eV_per_atom": 0.42, "dimensions_of_bonding": 3, "is_polar": false, "nearest_neighbours_Å": {"In–Ga": 2.84, "Ga–Bi": 2.88, "In–In": 3.12}, "neighbours": {"In1": "2 In at 3.12 Å and 6 Bi (2 at 3.38 and 4 at 3.44 Å)", "In2": "3 Ga (1 at 2.84 and 2 at 3.54 Å), 5 Bi (1 at 3.07, 2 at 3.19 and 2 at 3.57 Å) and 2 In at 3.12 and 3.17 Å", "In3": "4 In (1 at 3.17, 1 at 3.25 and 2 at 3.54 Å), 5 Bi at 3.21 to 3.49 Å and 1 Ga at 3.55 Å", "Ga": "4 In (1 at 2.84, 2 at 3.54 and 1 at 3.55 Å) and 4 Bi (1 at 2.88, 2 at 3.01 and 1 at 3.02 Å)", "Bi1": "2 Ga at 3.02 Å and 6 In (2 at 3.21 and 4 at 3.28 Å)", "Bi2": "2 Ga at 3.01 Å, 5 In at 3.07 to 3.57 Å and 1 Bi at 3.27 Å", "Bi3": "1 Ga at 2.88 Å, 5 In (2 at 3.19, 1 at 3.38 and 2 at 3.44 Å) and 1 Bi at 3.27 Å"}, "lowest_mixture_of_other_formulas": [{"formula": "InBi", "space_group": "F-43m", "share_of_atoms": 0.833, "formation_energy_eV_per_atom": -0.04, "structure_is_from": "the Materials Project"}, {"formula": "Ga", "share_of_atoms": 0.167}], "energy_above_that_mixture_meV_per_atom": 122, "lower_form_from_a_second_start": {"space_group": "C2/m", "cell": {"a": 10.952, "b": 5.459, "c": 11.456, "beta": 89.13}, "sites": [["In", "2a", 0, 0, 0], ["In", "4i", 0.1842, 0, 0.7729], ["In", "4i", 0.1776, 0, 0.5107], ["Ga", "4i", 0.4649, 0, 0.7543], ["Bi", "2d", 0, 0.5, 0.5], ["Bi", "4i", 0.127, 0, 0.2478], ["Bi", "4i", 0.3527, 0, 0.072]]}}, "structure": {"cell": {"a": 9.268, "b": 5.696, "c": 12.965, "beta": 91.61}, "sites": [["In", "2a", 0, 0, 0], ["In", "4i", 0.1684, 0, 0.7949], ["In", "4i", 0.1626, 0, 0.5502], ["Ga", "4i", 0.4584, 0, 0.7301], ["Bi", "2d", 0, 0.5, 0.5], ["Bi", "4i", 0.1412, 0, 0.2967], ["Bi", "4i", 0.3439, 0, 0.0947]], "relaxed_in": "r²SCAN+rVV10", "before_relaxation": {"source": "a calculated one from the Alexandria database", "space_group": "C2/m", "cell": {"a": 9.381, "b": 5.753, "c": 13.228, "beta": 91.57}, "sites": [["In", "2a", 0, 0, 0], ["In", "4i", 0.1612, 0, 0.7923], ["In", "4i", 0.1622, 0, 0.5537], ["Ga", "4i", 0.4611, 0, 0.7281], ["Bi", "2d", 0, 0.5, 0.5], ["Bi", "4i", 0.1566, 0, 0.2966], ["Bi", "4i", 0.3412, 0, 0.0928]]}}, "notes_on_the_results": {"notes": ["Started from a learned potential's guess instead, DFT relaxes the crystal into another form, with space group C2/m and 28.53 Å³ per atom, which is 21 meV per atom lower, and which the energy above the hull doesn't count.", "Neighbours in that form: In1 has 6 Bi (2 at 3.18 and 4 at 3.27 Å) and 2 In at 3.27 Å. In2 has 2 In at 3.01 and 3.27 Å, 1 Ga at 3.08 Å and 5 Bi (2 at 3.28, 1 at 3.42 and 2 at 3.43 Å). In3 has 3 In (1 at 3.01 and 2 at 3.16 Å) and 4 Bi (1 at 3.07, 2 at 3.35 and 1 at 3.53 Å). Ga has 4 Bi (1 at 2.84, 2 at 2.91 and 1 at 2.93 Å) and 1 In at 3.08 Å. Bi1 has 2 Ga at 2.93 Å (180° apart) and 6 In (4 at 3.35 and 2 at 3.53 Å). Bi2 has 2 Ga at 2.91 Å, 5 In at 3.07 to 3.43 Å and 1 Bi at 3.16 Å. Bi3 has 1 Ga at 2.84 Å, 1 Bi at 3.16 Å and 4 In (2 at 3.27 and 2 at 3.28 Å).", "The other values and the later notes are of the crystal, and not of that form.", "The InBi in the mixture lies 13 meV per atom below a measured form, which is in space group P4/nmm (COD 9008957).", "No moments survive from a start with parallel spins."], "on_the_method": {"known_error": "On compounds with a large volume per atom in our tests, it missed measured formation enthalpies by 0.06 eV per atom and volumes by 1.7% on average. Its competing phases and elements may have used any of our builds. Put on one zero, their energies agreed within 0.13 meV per atom in nine of ten, but about one magnetic run in fifty ended in another state."}}, "run_times": {"relaxation_and_ground_state": ["The learned potential PET-MAD, first guess at the structure, which DFT may not use (12 atoms): 10 s on 4 vCPUs (AMD EPYC).", "r²SCAN+rVV10 single point, 2 runs (12 atoms, 32 k-points, spin-polarised): 22 to 25 s each on 4 vCPUs (Intel Xeon).", "r²SCAN+rVV10 single point, 6 runs (12 atoms): from 4 s (120 k-points, light settings) to 22 s (300 k-points) on 16 vCPUs, summing to 70 s.", "r²SCAN+rVV10 relaxation, 6 runs (12 atoms): from 7 s (42 k-points, 6 steps) to 1.8 min (300 k-points, 9 steps) on 16 vCPUs, summing to 4.2 min.", "r²SCAN+rVV10 single point with band energies (12 atoms, 147 k-points, bands at 164 k-points): 24 s on 16 vCPUs (Intel Xeon).", "r²SCAN+rVV10 single point with density of states (12 atoms, 75 k-points, 600-point k-mesh for the density of states): 24 s on 16 vCPUs (Intel Xeon).", "r²SCAN+rVV10+SOC single point with density of states (12 atoms, 75 k-points, 600-point k-mesh for the density of states): 77 s on 16 vCPUs (Intel Xeon).", "Together these used 2.0 vCPU-hours."]}}